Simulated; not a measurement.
{"formula": "SrScIr4", "space_group": "F-43m", "property": "plasma frequency and Fermi velocity", "method": {"name": "r²SCAN", "program": "The DFT code and BoltzTraP2 26.3.1", "known_error": "In our tests on 28 metals, its plasma frequencies missed the measured ones by 13% in the median and were mostly too high, most of all in the magnets Fe and FeSn, at 1.7 and 2.6 times the measured."}, "notes": ["BoltzTraP2 interpolated the bands from 73 irreducible k-points. The sums over the Fermi surface are at 300 K, without spin–orbit coupling. The plasma frequency is Drude's, unscreened. All electrons are taken to have one mean free path λ, which isn't calculated. Correlations that make electrons heavier are left out."], "structure": {"cell": {"a": 7.528}, "sites": [["Sr", "4a", 0, 0, 0], ["Sc", "4c", 0.25, 0.25, 0.25], ["Ir", "16e", 0.6247, 0.6247, 0.6247]], "relaxed_in": "r²SCAN", "starting_structure": "a calculated one from the Alexandria database"}, "values": {"plasma_frequency_eV": 3.49, "rms_fermi_velocity_1e5_m_per_s": 2.95, "resistivity_times_mean_free_path_1e-16_ohm_m2": 13.4}, "ground_state": {"method": "r²SCAN", "program": "dft", "energy_above_hull_meV_per_atom": 112, "magnetic_order": "none"}, "notes_on_the_results": {"notes": ["On their own k-mesh, these sums have 0.95 states per eV and atom at the Fermi level."]}, "run_times": {"this_property": ["r²SCAN single point with band energies, 3 runs (6 atoms, 432 k-points): from 14 s (bands at 35 k-points) to 59 s (bands at 320 k-points) on 4 vCPUs (Intel Xeon), summing to 91 s.", "BoltzTraP2, band interpolation and Boltzmann transport, 2 runs (6 atoms, 8 bands): 5 s (35 irreducible k-points) and 5 s (73 irreducible k-points) on 4 vCPUs (AMD EPYC).", "Together these used 6.7 vCPU-minutes."]}}